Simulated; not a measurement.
{"series": "The resistivity of foreign atoms on the Rh site 4c (number 2) of Rh2Si", "what_changes": "the foreign element", "about": "These values are gathered from the members' own records, and the series may have further members that aren't given here. A pair of members is compared in the methods that have both. The methods disagree on it if two put it in opposite orders, each by more than any stated margin, and it's otherwise too close to tell if one is within that margin. Signs are counted likewise. A percentage is null where the mean size is within the margin. Agreement between methods doesn't show that they're right.", "quantities": [{"quantity": "the added resistivity in the dilute limit, in µΩ·cm per at.%, as a mean over directions", "methods_and_checks": ["The cold residual resistivity of a lone relaxed defect, by plane-wave PAW DFT, with no spin–orbit coupling. This method passed its lab check on elemental metals. The main method differed from the measured residual resistivities of 67 solutes and vacancies, in 12 elemental metals, by 30% on average, where our limit for passing is 35%. The 6 vacancies were off by a factor of 1.6 on average (5 too high), and the 12 solutes in cobalt by a factor of 1.6 on average (11 too low). The worst was a magnetic solute, too low by a factor of 4.9 in r²SCAN, but within a quarter in three other functionals. The main method differed from 6 less certain values, among them Ru's only two, by a factor of 2.3 on average. We found no measurement for Rh, Ir or a compound."], "members": [{"member": "C bound to a vacancy on the Rh site 4c (number 2)", "r²SCAN": 64.6, "PBEsol": 61.4, "RPBE": 63.8, "LAK": 67.7}, {"member": "N bound to a vacancy on the Rh site 4c (number 2)", "r²SCAN": 57.7, "PBEsol": 55.1, "RPBE": 57.2, "LAK": 61.3}, {"member": "O bound to a vacancy on the Rh site 4c (number 2)", "r²SCAN": 45.6, "PBEsol": 43.1, "RPBE": 44.5, "LAK": 47.8}, {"member": "Cl", "note": "Another form lies within 0.04 eV, and may be the real one.", "r²SCAN": 65.2, "PBEsol": 61.9, "RPBE": 64.0, "LAK": 68.3}], "agreement": {"margin": 0.1, "all methods": {"on_each_member's_sign": {"agree": 4, "disagree": 0}, "on_each_pair's_order": {"agree": 6, "disagree": 0}}, "PBEsol against r²SCAN": {"on_each_member's_sign": {"agree": 4, "disagree": 0}, "on_each_pair's_order": {"agree": 6, "disagree": 0}, "mean_difference": -2.9, "mean_absolute_difference_as_percent_of_the_mean_size": 5.0, "mean_absolute_difference_in_changes_between_members_as_percent_of_their_mean_size": 4.6}, "RPBE against r²SCAN": {"on_each_member's_sign": {"agree": 4, "disagree": 0}, "on_each_pair's_order": {"agree": 6, "disagree": 0}, "mean_difference": -0.9, "mean_absolute_difference_as_percent_of_the_mean_size": 1.5, "mean_absolute_difference_in_changes_between_members_as_percent_of_their_mean_size": 3.7}, "LAK against r²SCAN": {"on_each_member's_sign": {"agree": 4, "disagree": 0}, "on_each_pair's_order": {"agree": 6, "disagree": 0}, "mean_difference": 3.0, "mean_absolute_difference_as_percent_of_the_mean_size": 5.1, "mean_absolute_difference_in_changes_between_members_as_percent_of_their_mean_size": 6.4}}}]}